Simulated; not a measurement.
{"formula": "Ca2Zn2Ge", "space_group": "C2/m", "property": "optical response and colour of a metal", "method": {"name": "r²SCAN", "program": "dft", "known_error": "In our tests on 21 metals, its reflectance near 633 nm missed the measured one by 4 percentage points in the median, but by 19 to 28 in copper, TiN and AuAl₂, and in an earlier test by 38 in VN."}, "notes": ["The spectrum is that of independent particles, without local fields or spin–orbit coupling. The free electrons' damping isn't calculated, but taken as 0.1 eV. The transitions between bands are smeared by 0.1 eV, and their lifetimes, which would smooth peaks and dips, are left out.", "A reflectance is a flat surface's at normal incidence, and the colour is that of its mirror reflection in daylight. They and ε are means over polarisations. The film is free-standing and has that mean ε, and the sunlight is AM1.5G. The sphere is far smaller than the wavelength, and a value for a range is a mean over photon energy. The dip is the lowest clear local minimum from 390 to 750 nm, and its place is only rough.", "The lowest plasmon is taken as the first energy at which ε₁ rises through zero with an ε₂ under 2, or under 5 if that zero is sharp. The strongest peak of energy loss can lie far higher. Over 8 eV ε₁ often grazes zero, so the plasmon can be many eV wide, and another zero could have counted. Its energy hasn't been tested against measurement."], "structure": {"cell": {"a": 10.601, "b": 4.345, "c": 10.961, "beta": 116.6}, "sites": [["Ca", "4i", 0.0214, 0, 0.3424], ["Ca", "4i", 0.1972, 0, 0.112], ["Zn", "4i", 0.3587, 0, 0.4455], ["Zn", "4i", 0.4927, 0, 0.113], ["Ge", "4i", 0.2763, 0, 0.6657]], "relaxed_in": "r²SCAN", "starting_structure": "a calculated one from the Alexandria database"}, "values": {"unscreened_plasma_energy_of_free_electrons_eV": 2.83, "least_unscreened_plasma_energy_over_polarisations_eV": 1.92, "polarisation_of_plasmon_and_onset": "in the direction in which the crystal conducts best", "lowest_plasmon_eV": 12.46, "interband_onset_eV": null, "reflectance_percent": {"450 nm": 51, "550 nm": 48, "633 nm": 50, "650 nm": 51}, "permittivity_at_633_nm": {"ε1": 1.2, "ε2": 18}, "dip_in_reflectance": {"wavelength_nm": 550, "reflectance_percent": 48}, "interband_ε2": {"0.5 eV": 35, "0.75 eV": 31, "1 eV": 22, "1.25 eV": 24, "1.5 eV": 21, "2 eV": 17, "3 eV": 12, "5 eV": 4.2}, "colour_CIELAB": {"L*": 75, "a*": 2, "b*": -2, "C*": 3}, "sunlight_absorbed_by_an_opaque_piece_percent": 47, "daylight_through_a_10_nm_film_percent": 27, "width_of_hyperbolic_range_eV": 0.0, "absorption_of_a_small_sphere_in_water_um2_per_um3": {"400 to 700 nm": 17, "700 to 1350 nm": 5.8}, "mean_interband_ε2_from_800_to_2500_nm": 26}, "ground_state": {"method": "r²SCAN", "program": "dft", "energy_above_hull_meV_per_atom": 61, "magnetic_order": "none"}, "notes_on_the_results": {"notes": ["The free electrons' plasma energy is 2.83 eV (3.5 along b, 2.8 at 40° from c and 1.9 at 13° from a). The plasmon is given for light polarised in the direction in which the crystal conducts best. That polarisation's ε₁ first rises through zero at 1.32 eV, but with an ε₂ of 14 that is too damped to count as a plasmon. The lowest zero that is sharp, or has little loss, is the plasmon at 12.46 eV.", "For light polarised in the direction in which the crystal conducts best, the ε₂ of the transitions between bands is already over 1 at 0.3 eV, the lowest energy that is looked at, so no onset is given. A clear window, in which it stays under 1 just above the plasmon, is looked for only where the plasmon lies under 5 eV.", "At 633 nm, by axis, ε is −1.8 + 16i nearly perpendicular to the ab plane, 1.7 + 14i along b and 3.7 + 23i at 9° from a. Depending on the polarisation, the reflectance runs from 45 to 54%, a contrast of 8 points by the unrounded values.", "The absorption of a small sphere of it in water has no strong, clear peak between 0.5 and 5 eV, but rises to 120 μm² per μm³ by 5 eV. The sphere's plasmon needs ε₁ near −3.5 and a small ε₂.", "From 0.3 eV, the lowest energy that is looked at, to 2.75 eV, ε₁ is negative for one polarisation and positive for another. But to count as hyperbolic it has to be larger in size than ε₂ in both, and no such range is 0.05 eV wide. Within that stretch it comes nearest at 0.47 eV, where ε is −21 + 37i along b and 15 + 28i at 14° from a."]}, "run_times": {"this_property": ["r²SCAN single point with independent-particle optics (10 atoms, 288 k-points, 144-point k-mesh for the optics, 143 bands, k·p interpolation between the k-points): 40 s on 16 vCPUs (AMD EPYC)."]}}